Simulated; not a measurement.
{"material": "amorphous SiO₂/largely crystalline HfO₂ with an oxide layer of 50% Ga and 50% Gd", "family": "dipole layers between amorphous silica and largely crystalline hafnia", "design": {"dopant": "Ga", "codopant": "Gd", "share": 50}, "added_cations_1e14_per_cm2": {"Ga": 3.63, "Gd": 3.63}, "method": "Learned potentials made this structure. NEP89 quenched the two films, and PET-MAD relaxed them, and then, with every mass set to 25 u, melted the middle of the stack at 5000 K, held it at 3200 K for 4.5 ps, cooled it to 1400 K in 9 ps and then to 100 K, and relaxed it. r²SCAN in VASP at 420 eV (PAW, Γ point, dipole correction) then relaxed it for up to 12 steps, towards 0.12 eV/Å. Atoms tagged 0 stayed where the potentials put them, and those tagged 2 moved as one body. A threshold shift is the vacuum step of a blank, which is the same stack with a layer of HfO₂, less this stack's. The learned potential is poor for open 4f shells, so it melted Y in place of Gd, and only the DFT relaxation tells the two apart. There Gd is trivalent, with its 4f electrons held in the core, so their levels are left out of the gap. Our DFT code has no PAW file of Eu, Gd or Yb with 4f in the core, so VASP calculated these cells. The undoped ones are our DFT code's.", "check_against_measurements": "This method missed its check: for six elements, differences between mean shifts were 0.32 V off, where 0.25 was allowed and predicting no change gives 0.44. That supports a large change's direction, and not its size. The other quantities are unchecked. No measured shift was compared for Ga. Measured with Gd alone, in other stacks: about −0.35 V from a cap of unknown dose, though +0.11 V without the gate's silicon overlayer (Caraveo-Frescas et al., Applied Physics Letters, 2012).", "limits": "There is no silicon channel, gate metal or fixed charge, and the layer was put at the interface by hand. The potentials have no explicit long-range electrostatics. PET-MAD's energies favour large dipoles more than r²SCAN's do, so it probably exaggerates differences between layers. The slab's free faces can set its gap. The melt's height is fixed by an assumed volume for each oxide, which the added thickness mostly repeats.", "note": "This is one small glass. Its step scatters from glass to glass by 0.6 to 1.2 V, depending on the layer, so only the mean of many is a prediction. A state's shares are of its weight inside VASP's PAW spheres, and another division would give other shares.", "zero_of_the_shifts": "The blank only adds HfO₂ to HfO₂, which should shift nothing, yet its vacuum step lies 0.26 ± 0.05 V from that of the stack with no layer, for an unknown cause. So the zero of these shifts is unsure by about that much, and those from the blank were mostly more negative than the measured ones. This layer's mean shift is negative from the blank and positive from the stack with no layer, so the calculation doesn't show which way it moves a threshold.", "threshold_shift_of_all_cells_V": {"mean": -0.247, "standard_error": 0.072, "cells": 127, "mean_from_the_stack_with_no_layer": 0.017}, "r2SCAN": {"vacuum_step_hafnia_less_silica_eV": -0.39, "slab_gap_eV": 3.953, "highest_filled_state_shares": {"O": 0.92, "Si": 0.0, "Hf": 0.08, "Ga": 0.0, "Gd": 0.0}, "lowest_empty_state_shares": {"O": 0.29, "Si": 0.03, "Hf": 0.42, "Ga": 0.2, "Gd": 0.07}, "threshold_shift_V": -1.194, "largest_force_left_eV_per_angstrom": 0.113, "dopants": {"Ga": {"effective_coordination_number": 4.21, "oxygen_bond_angstrom": 1.898, "share_of_its_oxygens_on_Si": 0.27, "share_of_its_oxygens_on_Hf": 0.93}, "Gd": {"effective_coordination_number": 5.64, "oxygen_bond_angstrom": 2.302, "share_of_its_oxygens_on_Si": 0.72, "share_of_its_oxygens_on_Hf": 0.44}}, "Si_O_Si_bridges": 40, "oxygens_on_one_Si": 17, "O_O_bonds": 0}, "structure_from_the_learned_potentials": {"cell_angstrom": [10.5, 10.5, 29.0], "elements": "O O Si O O O O Si O O O Si O O O Si O Si Si O O O O O O O Si O Si Si O O O Si O O Si O Si O Si O O O O Si O O Si O Si O O O O Si O O Si O O Si Si O O Si Si O Si Si O O O Hf O Hf O Hf Hf Hf Hf Hf O O O O O Hf O O O O O O O Hf O Hf O Hf O Hf O O Hf O Hf O Hf O O O Hf O O O O Hf O O O O O Hf O Hf Hf O O O Hf O Hf O O O O Hf O Hf O O O O Ga Gd Ga O Gd O O O Ga O O O O O Ga Gd O O Gd O", "tags": "01110110011110011111010011011001010100000110011000001100011110110000110111122212122222121112121122212221112212111122212212121121121111112222212111111111111111111111", "positions_angstrom": [[8.967, 6.445, 8.314], [1.283, 9.296, 12.094], [0.857, 2.074, 11.034], [5.021, 6.908, 9.821], [9.405, 0.626, 8.2], [0.743, 6.91, 13.472], [9.146, 4.975, 10.435], [9.169, 3.607, 6.445], [5.308, 5.463, 5.486], [4.307, 4.091, 16.142], [8.552, 8.968, 12.481], [7.778, 7.595, 12.037], [5.584, 9.511, 10.694], [7.286, 8.563, 8.078], [1.901, 3.538, 7.727], [9.965, 5.95, 13.558], [8.506, 0.324, 10.695], [2.052, 4.312, 9.112], [9.713, 10.476, 9.633], [3.653, 8.092, 11.825], [4.008, 9.13, 7.567], [3.612, 4.769, 9.351], [6.119, 5.39, 7.919], [0.86, 5.498, 8.988], [10.225, 4.488, 12.865], [8.892, 3.191, 15.242], [3.455, 10.267, 8.562], [9.863, 2.644, 11.074], [2.652, 9.396, 11.359], [6.698, 5.622, 6.367], [3.082, 10.198, 5.405], [0.599, 0.676, 10.208], [2.336, 0.606, 7.738], [8.407, 0.108, 12.294], [7.866, 4.524, 6.02], [5.332, 3.006, 14.133], [9.377, 0.523, 6.573], [7.292, 7.122, 6.012], [1.704, 3.716, 6.124], [3.676, 7.601, 5.271], [1.979, 0.696, 6.144], [2.75, 9.376, 9.732], [6.158, 7.499, 12.247], [3.804, 6.419, 7.451], [4.608, 0.813, 9.085], [5.055, 4.652, 14.722], [9.586, 0.683, 13.215], [8.884, 2.026, 6.121], [8.414, 7.812, 8.988], [9.402, 3.874, 8.03], [4.685, 5.792, 8.642], [0.396, 0.261, 5.996], [1.811, 3.193, 10.273], [6.76, 4.64, 14.966], [2.661, 4.949, 5.562], [9.754, 5.168, 8.935], [0.123, 4.007, 5.763], [4.879, 9.566, 15.274], [3.367, 10.216, 15.252], [7.838, 3.486, 12.433], [7.815, 7.439, 10.431], [7.172, 8.71, 6.444], [9.168, 3.945, 11.687], [5.384, 1.902, 11.352], [8.358, 9.813, 6.075], [4.127, 9.036, 5.95], [3.829, 6.07, 5.868], [2.122, 2.226, 5.568], [5.13, 7.966, 11.055], [4.933, 0.544, 10.689], [5.762, 9.239, 5.778], [9.655, 8.861, 9.332], [7.691, 4.318, 17.754], [8.218, 8.204, 18.482], [3.762, 7.926, 20.168], [3.848, 9.38, 22.194], [0.346, 5.499, 23.674], [2.095, 1.544, 23.297], [8.995, 5.294, 19.389], [7.343, 4.136, 22.204], [3.463, 5.484, 17.518], [2.096, 6.796, 23.302], [9.086, 5.546, 21.722], [7.348, 7.944, 23.729], [9.084, 0.296, 21.711], [0.346, 7.942, 23.724], [4.853, 6.916, 17.817], [0.345, 4.133, 22.199], [7.783, 9.484, 19.994], [2.794, 3.415, 18.216], [6.57, 9.256, 17.5], [5.598, 8.266, 21.913], [2.165, 6.088, 16.021], [2.094, 5.545, 21.718], [2.479, 9.036, 14.603], [6.37, 3.309, 18.755], [7.343, 2.691, 23.726], [7.345, 9.382, 22.194], [9.092, 3.02, 21.91], [3.407, 2.263, 16.61], [9.095, 8.266, 21.91], [0.344, 9.381, 22.195], [7.34, 0.249, 23.668], [7.257, 6.778, 19.629], [6.1, 7.7, 16.173], [0.314, 9.471, 20.106], [9.091, 1.546, 23.296], [5.594, 3.02, 21.912], [1.757, 7.765, 19.678], [5.597, 5.548, 21.72], [7.007, 1.058, 15.661], [5.202, 1.873, 17.691], [7.283, 2.656, 14.169], [1.974, 8.698, 18.058], [3.847, 0.246, 23.667], [2.097, 3.017, 21.907], [0.346, 2.689, 23.719], [9.25, 0.402, 19.626], [5.593, 0.297, 21.708], [3.846, 7.941, 23.724], [7.474, 4.063, 20.191], [2.096, 8.266, 21.91], [0.463, 0.305, 15.433], [5.597, 6.795, 23.307], [3.439, 1.24, 14.6], [0.73, 9.975, 17.218], [5.593, 1.542, 23.297], [7.028, 0.61, 13.049], [4.9, 4.741, 19.182], [0.337, 0.249, 23.667], [5.295, 6.657, 19.853], [9.867, 7.096, 19.055], [0.81, 3.341, 18.165], [7.601, 1.526, 18.78], [10.154, 4.964, 17.472], [0.26, 1.429, 18.451], [7.342, 5.499, 23.684], [9.094, 6.797, 23.306], [3.842, 2.689, 23.726], [3.846, 4.133, 22.201], [2.092, 0.294, 21.714], [1.469, 2.854, 16.178], [3.845, 5.499, 23.676], [2.052, 6.0, 18.779], [8.307, 4.903, 16.103], [0.248, 2.22, 14.462], [0.408, 6.48, 16.524], [2.87, 0.25, 16.751], [3.771, 2.514, 12.691], [0.115, 8.257, 16.164], [9.296, 9.844, 17.891], [0.025, 4.073, 19.929], [6.622, 0.605, 17.456], [1.513, 2.072, 12.519], [8.61, 6.466, 12.815], [7.724, 6.823, 16.904], [3.544, 0.278, 11.639], [9.664, 5.816, 15.145], [6.551, 10.135, 14.59], [0.213, 9.174, 13.989], [7.244, 8.508, 14.759], [4.89, 6.362, 15.135], [2.949, 6.845, 14.018], [3.863, 4.806, 13.515]]}, "structure_after_r2SCAN": {"cell_angstrom": [10.5, 10.5, 29.0], "elements": "O O Si O O O O Si O O O Si O O O Si O Si Si O O O O O O O Si O Si Si O O O Si O O Si O Si O Si O O O O Si O O Si O Si O O O O Si O O Si O O Si Si O O Si Si O Si Si O O O Hf O Hf O Hf Hf Hf Hf Hf O O O O O Hf O O O O O O O Hf O Hf O Hf O Hf O O Hf O Hf O Hf O O O Hf O O O O Hf O O O O O Hf O Hf Hf O O O Hf O Hf O O O O Hf O Hf O O O O Ga Gd Ga O Gd O O O Ga O O O O O Ga Gd O O Gd O", "tags": "01110110011110011111010011011001010100000110011000001100011110110000110111122212122222121112121122212221112212111122212212121121121111112222212111111111111111111111", "positions_angstrom": [[8.967, 6.445, 8.314], [1.286, 9.272, 12.062], [0.862, 2.043, 10.984], [5.028, 6.907, 9.803], [9.405, 0.626, 8.2], [0.758, 6.844, 13.381], [9.133, 4.963, 10.424], [9.169, 3.607, 6.445], [5.308, 5.463, 5.486], [4.292, 4.016, 16.069], [8.553, 8.929, 12.451], [7.772, 7.551, 12.035], [5.615, 9.493, 10.674], [7.286, 8.563, 8.078], [1.901, 3.538, 7.727], [9.979, 5.892, 13.502], [8.514, 0.293, 10.671], [2.052, 4.31, 9.112], [9.723, 10.453, 9.617], [3.666, 8.082, 11.794], [4.008, 9.13, 7.567], [3.611, 4.771, 9.347], [6.119, 5.39, 7.919], [0.86, 5.498, 8.988], [10.23, 4.428, 12.808], [8.883, 3.138, 15.174], [3.455, 10.267, 8.562], [9.873, 2.622, 10.979], [2.663, 9.38, 11.346], [6.698, 5.622, 6.367], [3.082, 10.198, 5.405], [0.617, 0.638, 10.173], [2.336, 0.606, 7.738], [8.384, 0.064, 12.263], [7.866, 4.524, 6.02], [5.351, 2.935, 14.1], [9.377, 0.523, 6.573], [7.292, 7.122, 6.012], [1.704, 3.716, 6.124], [3.676, 7.601, 5.271], [1.979, 0.696, 6.144], [2.75, 9.373, 9.72], [6.152, 7.45, 12.226], [3.804, 6.419, 7.451], [4.608, 0.813, 9.085], [5.073, 4.586, 14.669], [9.532, 0.668, 13.201], [8.884, 2.026, 6.121], [8.414, 7.812, 8.988], [9.402, 3.874, 8.03], [4.685, 5.792, 8.642], [0.396, 0.261, 5.996], [1.836, 3.172, 10.259], [6.773, 4.573, 14.898], [2.661, 4.949, 5.562], [9.754, 5.168, 8.935], [0.123, 4.007, 5.763], [4.86, 9.528, 15.225], [3.351, 10.187, 15.211], [7.846, 3.403, 12.386], [7.813, 7.432, 10.423], [7.172, 8.71, 6.444], [9.163, 3.891, 11.639], [5.415, 1.896, 11.313], [8.358, 9.813, 6.075], [4.127, 9.036, 5.95], [3.829, 6.07, 5.868], [2.122, 2.226, 5.568], [5.145, 7.955, 11.037], [4.965, 0.526, 10.677], [5.762, 9.239, 5.778], [9.671, 8.842, 9.307], [7.655, 4.254, 17.657], [8.26, 8.14, 18.385], [3.766, 7.841, 20.062], [3.84, 9.277, 22.054], [0.338, 5.396, 23.534], [2.087, 1.441, 23.157], [8.985, 5.214, 19.293], [7.335, 4.033, 22.064], [3.501, 5.426, 17.435], [2.088, 6.693, 23.162], [9.078, 5.444, 21.582], [7.34, 7.841, 23.588], [9.075, 0.193, 21.57], [0.337, 7.839, 23.584], [4.868, 6.872, 17.742], [0.337, 4.03, 22.059], [7.788, 9.408, 19.878], [2.824, 3.349, 18.18], [6.598, 9.186, 17.406], [5.59, 8.163, 21.773], [2.179, 6.005, 15.932], [2.086, 5.442, 21.578], [2.461, 9.008, 14.567], [6.363, 3.246, 18.665], [7.335, 2.588, 23.586], [7.337, 9.279, 22.054], [9.084, 2.917, 21.77], [3.415, 2.204, 16.596], [9.086, 8.163, 21.77], [0.336, 9.278, 22.055], [7.332, 0.146, 23.528], [7.28, 6.718, 19.521], [6.111, 7.632, 16.121], [0.318, 9.367, 19.966], [9.083, 1.443, 23.156], [5.586, 2.917, 21.772], [1.771, 7.683, 19.567], [5.589, 5.445, 21.58], [7.036, 0.995, 15.586], [5.218, 1.806, 17.606], [7.292, 2.587, 14.127], [2.027, 8.614, 17.962], [3.839, 0.143, 23.527], [2.089, 2.914, 21.767], [0.338, 2.586, 23.579], [9.237, 0.348, 19.52], [5.584, 0.194, 21.568], [3.838, 7.838, 23.584], [7.477, 3.991, 20.073], [2.088, 8.164, 21.77], [0.461, 0.247, 15.424], [5.589, 6.692, 23.166], [3.413, 1.214, 14.566], [0.753, 9.905, 17.194], [5.585, 1.439, 23.157], [6.986, 0.542, 12.98], [4.915, 4.699, 19.058], [0.329, 0.146, 23.527], [5.325, 6.605, 19.763], [9.882, 7.0, 18.915], [0.84, 3.275, 18.121], [7.62, 1.471, 18.697], [10.146, 4.85, 17.406], [0.279, 1.367, 18.404], [7.334, 5.396, 23.544], [9.086, 6.694, 23.166], [3.834, 2.586, 23.586], [3.838, 4.03, 22.061], [2.084, 0.191, 21.574], [1.48, 2.806, 16.17], [3.837, 5.396, 23.536], [2.038, 5.932, 18.633], [8.33, 4.85, 16.03], [0.28, 2.182, 14.434], [0.438, 6.4, 16.516], [2.862, 0.209, 16.715], [3.77, 2.511, 12.64], [0.126, 8.183, 16.146], [9.302, 9.796, 17.803], [0.016, 4.007, 19.848], [6.648, 0.539, 17.377], [1.502, 2.001, 12.465], [8.608, 6.409, 12.788], [7.738, 6.763, 16.814], [3.579, 0.246, 11.624], [9.701, 5.762, 15.089], [6.527, 10.068, 14.529], [0.179, 9.121, 13.962], [7.204, 8.419, 14.662], [4.904, 6.284, 15.117], [2.971, 6.819, 13.954], [3.912, 4.766, 13.438]]}, "run_times": ["melt and quench of 2 cells with the learned potential PET-MAD, 64 runs (164 atoms): 2,057 to 6,006 s each on 4 vCPUs (AMD EPYC, Intel Xeon).", "r²SCAN relaxation in VASP, 128 runs (164 atoms): 803 to 10,857 s each on 16 vCPUs (AMD EPYC, Intel Xeon).", "HSE06 single point in VASP, 4 runs (164 atoms): 1,574 to 2,315 s each on 16 vCPUs (AMD EPYC, Intel Xeon)."]}